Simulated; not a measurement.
{"material": "amorphous P₀.₆Zr₀.₄O₂.₃ on monolayer WS₂", "family": "amorphous insulators on monolayer channels", "design": {"channel": "WS2", "host": "P", "guest": "Zr", "share": 0.4, "nitrogen": 0}, "what": "one periodic stack of amorphous P₀.₆Zr₀.₄O₂.₃ and monolayer WS₂, with two interfaces", "formula": "W12Zr15H8O89P22S24", "method": "A stack is periodic, with one perfect trigonal prismatic sheet of 12 formula units between the two faces of a film of the insulator. The film was melted and quenched alone by the learned potential PET-MAD, with every mass set to 25 u, and four hydrogens on each face, which extra anions balance (two H₂O in an oxide). Restraints kept it within 21 Å, the anions apart, and each hydrogen on an anion near its face. That potential, with D3's dispersion, laid the sheet on the film and set the stack's height. Then r²SCAN+rVV10 relaxed its atoms for up to about eight steps at Γ, and r²SCAN at one other k-point lined up the sheet and the film's middle by the potentials at their atoms. The insulator's edges are medians over 6 cells of the glass alone, which PET-MAD quenched and r²SCAN relaxed. They are from PBE0 with 1/ε∞ of exact exchange, in one snapshot of PET-MAD's zero-point and 300 K vibrations. The sheet is cut from the 2H crystal, as r²SCAN+rVV10 relaxes that. Its edges are the free sheet's in HSE06, each moved as spin–orbit coupling moves r²SCAN's. The code is our DFT code, but for the crystal, the spin–orbit shifts and the glass's ε∞, which are VASP's.", "check_against_measurements": {"summary": "This method failed its check, against 20 barriers for holes by photoemission on MoS₂ and WS₂ of one or more layers. A change of insulator was 1.31 eV off (root mean square), where 0.5 was allowed and predicting no change gives 1.28. The values were 1.0 eV off, and the worst, one each of TiO₂ and ZnO, 2.5 eV. Three changes of channel on silica were 0.95 eV off, against 0.57. Six conduction edges by internal photoemission were from 0.4 eV too low to 1.4 eV too high. These figures are from before hydrogen was tethered to the anions in the melt. The channel's gap, which the barrier for electrons subtracts, is unchecked, as are the density, the permittivity and the bonds.", "properties": {}}, "caveats": ["The barriers rest on the dipoles of the film's faces, which the potential and the assumed amount of hydrogen set, and the standard errors leave that out. The potential feels no long-range field, and nothing keeps a film unpolarised. So a stack's barriers are for the film's middle, between faces whose own can differ by 2 eV. An insulator that is grown on a sheet may meet it quite differently, and its screening of the sheet's gap isn't included.", "A stack has a gap if r²SCAN gives it over 0.3 eV at its one k-point. The others are averaged in, and the mean is unsound if they are the majority.", "By our own rule, a cell is partly crystallised if its cations' strongest Bragg peak is over half a perfect crystal's. Glassy ones have 0.15 to 0.4 of it, and some lie between.", "The hybrid's gaps of these glasses can miss those of real films by about 2 eV either way. Silica's is 9.9 eV against a measured 8.9 (Afanas'ev and Stesmans, 2000).", "The quick quench leaves defects in some films, such as molecules of water, or silicon with under four anions."], "this_stack": {"electron_barrier_ev": 1.571, "hole_barrier_ev": 3.921, "r2scan_gap_at_one_k_point_ev": 1.804}, "mean_of_all_stacks": {"electron_barrier_ev": 1.381, "hole_barrier_ev": 4.11, "percent_with_a_gap": 100.0}, "partly_crystallised": false, "strongest_bragg_peak_of_the_cations": 0.159, "closest_pair_across_without_hydrogen": {"atoms": "S–O", "angstrom": 2.85}, "hydrogens_on_no_anion": 0, "oxygens_with_two_or_more_hydrogens": 1, "quench_ps": 13.8, "structure_from_learned_potential": {"lattice_angstrom": [[10.97, 0.0, 0.0], [-5.485, 9.5, 0.0], [0.0, 0.0, 27.82]], "sites_fractional": [["W", 0.1673, 0.6694, 0.0524], ["S", 0.8333, 0.3361, 0.9962], ["S", 0.8342, 0.3363, 0.1085], ["W", 0.3339, 0.0029, 0.0518], ["S", 0.0012, 0.6701, 0.9965], ["S", 0.0012, 0.6696, 0.1088], ["W", 0.1679, 0.1696, 0.052], ["S", 0.8348, 0.8363, 0.9964], ["S", 0.834, 0.8366, 0.1086], ["W", 0.3325, 0.5014, 0.0526], ["S", 0.0007, 0.1689, 0.996], ["S", 0.0012, 0.17, 0.1081], ["W", 0.5005, 0.8362, 0.0526], ["S", 0.1673, 0.5031, 0.9958], ["S", 0.1658, 0.502, 0.108], ["W", 0.5008, 0.3365, 0.0522], ["S", 0.1671, 0.0027, 0.9959], ["S", 0.1685, 0.0037, 0.1082], ["W", 0.6686, 0.6698, 0.0524], ["S", 0.3346, 0.3368, 0.9961], ["S", 0.3341, 0.3361, 0.1085], ["W", 0.8343, 0.0026, 0.0523], ["S", 0.4992, 0.6678, 0.9974], ["S", 0.5014, 0.6693, 0.108], ["W", 0.6678, 0.1697, 0.0523], ["S", 0.3344, 0.8358, 0.9961], ["S", 0.334, 0.837, 0.108], ["W", 0.8345, 0.503, 0.0525], ["S", 0.5015, 0.1702, 0.996], ["S", 0.5001, 0.1691, 0.1079], ["W", 0.0011, 0.8364, 0.0525], ["S", 0.6684, 0.5037, 0.9967], ["S", 0.6673, 0.5029, 0.1085], ["W", 0.0, 0.3358, 0.0518], ["S", 0.6672, 0.0022, 0.9964], ["S", 0.6673, 0.0028, 0.1085], ["O", 0.3926, 0.9478, 0.4079], ["Zr", 0.2155, 0.0529, 0.5528], ["P", 0.6702, 0.5647, 0.7232], ["Zr", 0.2967, 0.0672, 0.4319], ["O", 0.7868, 0.3085, 0.3993], ["O", 0.5589, 0.2044, 0.6547], ["O", 0.5579, 0.6399, 0.8267], ["O", 0.2336, 0.2027, 0.31], ["P", 0.0979, 0.304, 0.7368], ["P", 0.265, 0.2227, 0.8423], ["P", 0.9607, 0.7677, 0.7396], ["O", 0.0191, 0.4857, 0.5561], ["O", 0.9943, 0.8781, 0.7786], ["P", 0.3861, 0.7299, 0.5316], ["O", 0.9528, 0.2159, 0.3113], ["O", 0.1431, 0.919, 0.3782], ["O", 0.1992, 0.1682, 0.4134], ["Zr", 0.7206, 0.8696, 0.6725], ["Zr", 0.1691, 0.886, 0.6713], ["O", 0.0025, 0.5836, 0.4757], ["O", 0.7596, 0.7282, 0.2826], ["O", 0.8495, 0.1105, 0.5459], ["O", 0.7749, 0.6682, 0.87], ["Zr", 0.8399, 0.6186, 0.4747], ["O", 0.9667, 0.2307, 0.4122], ["O", 0.3002, 0.3788, 0.8498], ["O", 0.947, 0.9728, 0.362], ["O", 0.2212, 0.499, 0.2613], ["O", 0.9704, 0.5972, 0.6347], ["O", 0.5182, 0.434, 0.3509], ["O", 0.7414, 0.7465, 0.6231], ["O", 0.5878, 0.4139, 0.8907], ["O", 0.2307, 0.6982, 0.5196], ["O", 0.4952, 0.7514, 0.6647], ["O", 0.4279, 0.3345, 0.6573], ["Zr", 0.3387, 0.2661, 0.7257], ["O", 0.66, 0.0432, 0.6735], ["Zr", 0.0175, 0.4437, 0.6344], ["O", 0.7218, 0.5349, 0.4016], ["O", 0.0656, 0.1012, 0.5589], ["O", 0.2626, 0.7403, 0.2627], ["O", 0.2383, 0.5769, 0.6398], ["O", 0.135, 0.4575, 0.4812], ["O", 0.4894, 0.8408, 0.3501], ["P", 0.3353, 0.1582, 0.2916], ["O", 0.7248, 0.0043, 0.2835], ["O", 0.8832, 0.0309, 0.6267], ["O", 0.7132, 0.5187, 0.678], ["O", 0.8181, 0.6321, 0.7546], ["Zr", 0.111, 0.225, 0.3639], ["O", 0.4913, 0.8694, 0.5084], ["O", 0.203, 0.9628, 0.4889], ["P", 0.8452, 0.6599, 0.2957], ["O", 0.0574, 0.6077, 0.8347], ["O", 0.3981, 0.1815, 0.5873], ["O", 0.3672, 0.7103, 0.4243], ["O", 0.8597, 0.5087, 0.9012], ["O", 0.6417, 0.7814, 0.9045], ["P", 0.3241, 0.652, 0.2407], ["O", 0.4096, 0.7647, 0.5855], ["O", 0.2744, 0.0697, 0.6996], ["O", 0.7655, 0.5039, 0.3061], ["O", 0.2513, 0.9965, 0.2815], ["O", 0.9492, 0.8264, 0.6899], ["O", 0.5504, 0.4374, 0.7476], ["O", 0.8429, 0.6697, 0.538], ["P", 0.9264, 0.4877, 0.8503], ["O", 0.4007, 0.6087, 0.5146], ["P", 0.8134, 0.187, 0.4109], ["O", 0.1083, 0.1259, 0.8417], ["O", 0.5041, 0.5263, 0.4338], ["O", 0.2287, 0.7345, 0.359], ["O", 0.9211, 0.8019, 0.4301], ["P", 0.7301, 0.5084, 0.873], ["Zr", 0.1569, 0.8014, 0.3048], ["O", 0.6141, 0.2263, 0.2155], ["P", 0.6808, 0.7433, 0.854], ["O", 0.0427, 0.2842, 0.6013], ["O", 0.7889, 0.8863, 0.835], ["O", 0.9726, 0.6989, 0.2631], ["Zr", 0.7984, 0.6095, 0.6123], ["O", 0.0063, 0.2588, 0.783], ["O", 0.6482, 0.6885, 0.717], ["P", 0.0902, 0.547, 0.5099], ["O", 0.7274, 0.2328, 0.3041], ["P", 0.9839, 0.8685, 0.3821], ["O", 0.5849, 0.187, 0.5032], ["P", 0.5042, 0.2894, 0.6226], ["O", 0.5238, 0.2457, 0.4224], ["P", 0.3619, 0.7254, 0.6416], ["P", 0.5428, 0.2839, 0.4781], ["O", 0.6102, 0.0826, 0.5898], ["Zr", 0.3136, 0.5155, 0.4417], ["O", 0.2333, 0.4249, 0.3814], ["P", 0.9592, 0.1315, 0.586], ["P", 0.6662, 0.1512, 0.6396], ["O", 0.635, 0.6963, 0.3689], ["O", 0.7454, 0.0799, 0.3664], ["O", 0.3176, 0.8298, 0.6577], ["Zr", 0.9396, 0.0288, 0.7863], ["O", 0.6239, 0.4067, 0.5943], ["O", 0.47, 0.6992, 0.2659], ["O", 0.7792, 0.464, 0.8253], ["O", 0.3966, 0.2354, 0.2436], ["O", 0.3355, 0.2116, 0.7963], ["O", 0.6553, 0.4332, 0.4881], ["O", 0.8116, 0.9686, 0.7343], ["O", 0.035, 0.3597, 0.7], ["O", 0.3894, 0.2353, 0.491], ["O", 0.4536, 0.1798, 0.3265], ["O", 0.9133, 0.3413, 0.8532], ["O", 0.1461, 0.9105, 0.601], ["O", 0.3272, 0.1829, 0.8866], ["P", 0.7943, 0.1416, 0.313], ["O", 0.3382, 0.6608, 0.1884], ["Zr", 0.645, 0.3356, 0.355], ["Zr", 0.6594, 0.0621, 0.523], ["O", 0.0843, 0.7436, 0.732], ["O", 0.9388, 0.7372, 0.3439], ["P", 0.5915, 0.5492, 0.3884], ["O", 0.8065, 0.2859, 0.6339], ["O", 0.2587, 0.4028, 0.7412], ["O", 0.099, 0.1634, 0.7254], ["O", 0.7339, 0.0988, 0.4533], ["Zr", 0.6234, 0.8031, 0.3106], ["P", 0.3714, 0.8126, 0.3857], ["H", 0.6633, 0.2257, 0.2447], ["H", 0.2297, 0.4272, 0.244], ["H", 0.6019, 0.1484, 0.196], ["H", 0.4793, 0.228, 0.2304], ["H", 0.4262, 0.2549, 0.8914], ["H", 0.9621, 0.3205, 0.826], ["H", 0.5549, 0.7045, 0.917], ["H", 0.3879, 0.4556, 0.8366]]}, "structure_after_r2scan": {"lattice_angstrom": [[10.97, 0.0, 0.0], [-5.485, 9.5, 0.0], [0.0, 0.0, 27.82]], "sites_fractional": [["W", 0.1662, 0.6627, 0.054], ["S", 0.8321, 0.3296, 0.9972], ["S", 0.8329, 0.3289, 0.1101], ["W", 0.332, 0.9957, 0.0533], ["S", 1.0, 0.6634, 0.9978], ["S", 0.9999, 0.6629, 0.1106], ["W", 0.1662, 0.1628, 0.0537], ["S", 0.8338, 0.8297, 0.9975], ["S", 0.8329, 0.8298, 0.1105], ["W", 0.3316, 0.4951, 0.0541], ["S", 0.9991, 0.1619, 0.9971], ["S", 0.9994, 0.1629, 0.11], ["W", 0.4991, 0.8298, 0.054], ["S", 0.1659, 0.4961, 0.9972], ["S", 0.1633, 0.4936, 0.1097], ["W", 0.4994, 0.3302, 0.0538], ["S", 0.1651, 0.9957, 0.9972], ["S", 0.1667, 0.9967, 0.1102], ["W", 0.6672, 0.6632, 0.0539], ["S", 0.3328, 0.3299, 0.9974], ["S", 0.3324, 0.3292, 0.1104], ["W", 0.8326, 0.9959, 0.0538], ["S", 0.498, 0.6614, 0.9983], ["S", 0.5005, 0.6627, 0.1098], ["W", 0.6659, 0.1628, 0.0536], ["S", 0.3324, 0.8288, 0.9972], ["S", 0.3326, 0.8305, 0.1101], ["W", 0.8333, 0.4963, 0.0541], ["S", 0.4993, 0.1635, 0.9971], ["S", 0.4981, 0.162, 0.1095], ["W", 0.9997, 0.8298, 0.0542], ["S", 0.6675, 0.497, 0.998], ["S", 0.6663, 0.4963, 0.1105], ["W", 0.9986, 0.3287, 0.0532], ["S", 0.6659, 0.996, 0.9974], ["S", 0.6658, 0.9964, 0.1103], ["O", 0.393, 0.9426, 0.4087], ["Zr", 0.2163, 0.0593, 0.5522], ["P", 0.6731, 0.568, 0.7222], ["Zr", 0.3015, 0.0687, 0.4308], ["O", 0.7929, 0.3133, 0.3996], ["O", 0.56, 0.2111, 0.654], ["O", 0.5491, 0.6421, 0.8247], ["O", 0.2361, 0.204, 0.3109], ["P", 0.0983, 0.3069, 0.7361], ["P", 0.2646, 0.2245, 0.8409], ["P", 0.9629, 0.7707, 0.7378], ["O", 0.0148, 0.4862, 0.5564], ["O", 0.9939, 0.8804, 0.7766], ["P", 0.3944, 0.7271, 0.5322], ["O", 0.9529, 0.2146, 0.3123], ["O", 0.1471, 0.92, 0.3773], ["O", 0.1978, 0.1652, 0.4138], ["Zr", 0.7204, 0.8749, 0.6725], ["Zr", 0.1707, 0.8892, 0.6691], ["O", 0.0146, 0.5929, 0.4762], ["O", 0.7614, 0.7255, 0.2825], ["O", 0.8539, 0.1257, 0.5446], ["O", 0.7686, 0.6712, 0.8656], ["Zr", 0.8463, 0.6204, 0.4744], ["O", 0.9695, 0.2318, 0.4135], ["O", 0.2925, 0.3777, 0.8485], ["O", 0.9496, 0.972, 0.3613], ["O", 0.2156, 0.5002, 0.2668], ["O", 0.9753, 0.6052, 0.6342], ["O", 0.5229, 0.4358, 0.351], ["O", 0.7391, 0.7502, 0.6219], ["O", 0.5793, 0.4232, 0.8917], ["O", 0.2372, 0.6952, 0.5245], ["O", 0.493, 0.7586, 0.6689], ["O", 0.4298, 0.343, 0.6561], ["Zr", 0.3383, 0.271, 0.7247], ["O", 0.6609, 0.0511, 0.6743], ["Zr", 0.019, 0.4493, 0.635], ["O", 0.7262, 0.5348, 0.4018], ["O", 0.0654, 0.1073, 0.5573], ["O", 0.2719, 0.7473, 0.2628], ["O", 0.2405, 0.5827, 0.6396], ["O", 0.1383, 0.4577, 0.4835], ["O", 0.4914, 0.8357, 0.3518], ["P", 0.3391, 0.1609, 0.2927], ["O", 0.7249, 0.0014, 0.2853], ["O", 0.8787, 0.0344, 0.624], ["O", 0.7149, 0.5219, 0.6766], ["O", 0.8219, 0.6333, 0.7528], ["Zr", 0.1123, 0.2243, 0.364], ["O", 0.4945, 0.8679, 0.5087], ["O", 0.2121, 0.9695, 0.4887], ["P", 0.8488, 0.6593, 0.2955], ["O", 0.0339, 0.5967, 0.8239], ["O", 0.3985, 0.1869, 0.5867], ["O", 0.3617, 0.7017, 0.4249], ["O", 0.8543, 0.5146, 0.8968], ["O", 0.6398, 0.7866, 0.9024], ["P", 0.3218, 0.6466, 0.2425], ["O", 0.429, 0.7565, 0.586], ["O", 0.2738, 0.0739, 0.6969], ["O", 0.77, 0.5034, 0.3065], ["O", 0.2556, 0.0004, 0.2811], ["O", 0.9489, 0.8264, 0.6877], ["O", 0.5529, 0.4416, 0.7464], ["O", 0.8456, 0.6728, 0.5371], ["P", 0.9082, 0.4828, 0.8454], ["O", 0.4085, 0.6073, 0.5133], ["P", 0.8168, 0.1902, 0.4119], ["O", 0.1083, 0.1237, 0.8388], ["O", 0.5087, 0.527, 0.434], ["O", 0.2298, 0.7329, 0.3586], ["O", 0.927, 0.8044, 0.43], ["P", 0.7195, 0.5109, 0.8715], ["Zr", 0.1624, 0.804, 0.3037], ["O", 0.6151, 0.2309, 0.2157], ["P", 0.6726, 0.745, 0.8519], ["O", 0.0465, 0.2898, 0.6021], ["O", 0.7808, 0.8874, 0.8314], ["O", 0.9768, 0.6989, 0.2634], ["Zr", 0.8008, 0.6167, 0.6121], ["O", 0.0043, 0.2579, 0.7815], ["O", 0.6531, 0.6931, 0.7161], ["P", 0.094, 0.5488, 0.5114], ["O", 0.7268, 0.2299, 0.3051], ["P", 0.9879, 0.8689, 0.3815], ["O", 0.5731, 0.1799, 0.5041], ["P", 0.5055, 0.2966, 0.6216], ["O", 0.5281, 0.2456, 0.4224], ["P", 0.3659, 0.7301, 0.6408], ["P", 0.5443, 0.2856, 0.478], ["O", 0.6105, 0.0843, 0.5903], ["Zr", 0.3139, 0.5076, 0.443], ["O", 0.2362, 0.4232, 0.3817], ["P", 0.9602, 0.1391, 0.5848], ["P", 0.6671, 0.1574, 0.6397], ["O", 0.642, 0.6983, 0.3699], ["O", 0.7476, 0.0811, 0.3681], ["O", 0.3209, 0.8386, 0.6494], ["Zr", 0.9382, 0.0297, 0.7866], ["O", 0.6253, 0.4127, 0.5929], ["O", 0.4679, 0.6919, 0.2677], ["O", 0.7562, 0.4544, 0.8236], ["O", 0.4069, 0.2453, 0.2466], ["O", 0.3371, 0.2174, 0.7946], ["O", 0.6644, 0.4311, 0.4881], ["O", 0.8187, 0.9749, 0.7315], ["O", 0.0361, 0.3656, 0.6999], ["O", 0.3929, 0.2472, 0.4894], ["O", 0.4527, 0.1784, 0.3294], ["O", 0.8976, 0.3376, 0.8512], ["O", 0.1392, 0.9149, 0.5992], ["O", 0.3259, 0.1837, 0.8846], ["P", 0.7943, 0.1394, 0.3143], ["O", 0.3308, 0.645, 0.1903], ["Zr", 0.6486, 0.3357, 0.3549], ["Zr", 0.6587, 0.0639, 0.5235], ["O", 0.0889, 0.7501, 0.7299], ["O", 0.9409, 0.7366, 0.3441], ["P", 0.5965, 0.5503, 0.3887], ["O", 0.8069, 0.2917, 0.6328], ["O", 0.2587, 0.4071, 0.7413], ["O", 0.1023, 0.1693, 0.7227], ["O", 0.7345, 0.1043, 0.4543], ["Zr", 0.6239, 0.7986, 0.3105], ["P", 0.3708, 0.8069, 0.3864], ["H", 0.6685, 0.2245, 0.2425], ["H", 0.1959, 0.4224, 0.2458], ["H", 0.602, 0.1599, 0.1924], ["H", 0.4871, 0.2351, 0.232], ["H", 0.4223, 0.2589, 0.8919], ["H", 0.953, 0.3208, 0.8261], ["H", 0.5573, 0.7112, 0.9181], ["H", 0.3816, 0.4582, 0.8374]]}, "definitions": "The barrier for holes is the channel's valence edge less the insulator's, and that for electrons is the insulator's conduction edge less the channel's. By our own rule, the glass's valence edge passes over one filled level for every 20 anions, which in oxides usually puts it 0.2 to 0.7 eV under the highest, and with nitrogen can put it further. Its conduction edge passes over up to as many empty levels that are spread over fewer than ten atoms.", "run_times": ["r²SCAN and HSE06 on the channel in our DFT code, 2 runs (3 to 12 atoms): 22 to 28 s each on 16 vCPUs (AMD EPYC, Intel Xeon).", "melt, quench and vibrations of the glass with PET-MAD, 6 runs (99 atoms): 1,820 to 2,513 s each on 4 vCPUs (AMD EPYC).", "r²SCAN relaxation of the glass in our DFT code, 6 runs (99 atoms): 142 to 941 s each on 16 vCPUs (AMD EPYC, Intel Xeon).", "levels of the glass in our DFT code, once with HSE06 and twice with dielectric-dependent PBE0, 6 runs (99 atoms): 174 to 318 s each on 16 vCPUs (AMD EPYC).", "melt and quench of the film with PET-MAD, 16 runs (134 atoms): 1,453 to 2,413 s each on 4 vCPUs (AMD EPYC, Intel Xeon).", "relaxation of the sheet on the film with PET-MAD and D3, 16 runs (170 atoms): 520 to 1,025 s each on 4 vCPUs (AMD EPYC).", "r²SCAN+rVV10 relaxation of the stack in our DFT code, 16 runs (170 atoms): 60 to 242 s each on 16 vCPUs (AMD EPYC, Intel Xeon)."]}